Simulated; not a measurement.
{"formula": "CoPt3", "space_group": "Pm-3m", "property": "barrier to an atom's migration", "of": {"atom": "Pt", "mechanism": "interstitial", "path": "the easiest"}, "method": {"name": "a search for hops in the learned potential PET-OMat, which gave no path to be calculated in r²SCAN", "program": "UPET 0.3.1 and ASE 3.30", "known_error": "For self-interstitials in our tests, plain r²SCAN was within 0.06 eV of the measured barrier in four pure metals, and 0.8 eV above it in platinum."}, "notes": ["The search ran in the learned potential PET-OMat, in a supercell of 64 atoms that repeats every 10.9 Å, with the crystal's lattice held. The interstitial and its saddles were then relaxed again in a cell of 256 atoms (15.5 Å), whose energies are given.", "Within one search, any second potential only recalculates the energies, with no atom moved, and its figures aren't given here.", "The values leave out spin–orbit coupling.", "The remaining notes are on the crystal's structure and ground state.", "r²SCAN can give a metal moments that are too large, or that the real one lacks, and can choose the wrong order."], "caution": "The crystal's structure or ground state is in some doubt; see the notes after the results.", "values": {"barrier_eV": null}, "structure": {"cell": {"a": 3.871}, "sites": [["Co", "1a", 0, 0, 0], ["Pt", "3c", 0, 0.5, 0.5]], "relaxed_in": "r²SCAN", "starting_structure": "a measured one from the Crystallography Open Database"}, "ground_state": {"method": "r²SCAN", "program": "dft", "energy_above_hull_meV_per_atom": 0, "magnetic_order": "ferromagnetic"}, "notes_on_the_results": {"notes": ["No barrier is given, since in the learned potential PET-OMat the extra Pt takes a site of Co and pushes that atom out, which would then move on in its place.", "The interstitial can rest in several forms. Form A is at (0.00, 0.00, 0.00), with 1 Co at 2.68 Å and 12 Pt at 2.79 to 2.86 Å (1 atom of Co has moved 2.7 Å). Form B, which is 1.33 eV higher, is at (0.00, 0.00, 0.50), with 2 Co at 2.33 Å and 4 Pt at 2.41 Å.", "Energies are counted from the interstitial's lowest form. The interstitial's hop is one from form A to form B, of 1.88 Å along ⟨100⟩, with its saddle at 1.63 eV (2.04 in the smaller cell).", "As the potential relaxes them, without DFT, the hops that it followed to a saddle cross the crystal in all three directions at 1.63 eV, which fails a check and may be far off. That figure doesn't count as a value. Every barrier, place, length and energy here, but the perfect crystal's, comes from structures that the learned potential relaxed and DFT didn't.", "The remaining notes are on the crystal's structure and ground state.", "Learned potentials relaxed some other structures of this formula and put them higher, and DFT didn't calculate them, so one may still be lower."]}, "run_times": {"this_property": ["The learned potential PET-OMat, relaxations and nudged elastic bands for an interstitial's hops, then single points of the smaller cell in MACE-MPA-0 (65 atoms, at least 1 path, minima and saddles relaxed again with 257 atoms): 15 min on 16 vCPUs (AMD EPYC)."]}}